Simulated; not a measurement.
{"property": "capture of carriers at a defect's level", "host": "fluorite CeO₂", "formula": "CeO2", "space_group": "Fm-3m", "defect": "Sc on a site of Ce", "symbol": "Sc_Ce", "level": "(0/-1)", "series": ["Capture at the levels of Sc_Ce in fluorite CeO₂", "Capture at the (0/-1) level of Sc_Ce in fluorite CeO₂, alone and with a neighbouring defect", "Capture at the (0/-1) level of defects on a site of Ce in fluorite CeO₂", "Capture at the (0/-1) level of Sc on a cation's site, in several hosts"], "method": "Every value is calculated by DFT, and not measured, in our plane-wave PAW DFT code. Each is under its method's name: the screened hybrid HSE06; DD-r²SCAN, which is r²SCAN with a share of 1/ε∞ = 0.146 of unscreened exact exchange; the middle-range hybrid HISS; or plain r²SCAN, whose gap is too narrow. The cell has 120 sites, on r²SCAN's lattice, with one mean-value k-point and smooth cutoffs centred on 510 eV (HSE06 and HISS) and 540 eV (DD-r²SCAN and r²SCAN). Each charge's start came from a search of many sites, shapes and spins in r²SCAN and HSE06, on an earlier build. HSE06 relaxed those starts. To find two states that a downhill path joins, one charge's structure is then given the other charge and relaxed. Each method relaxed both states at those spins, and followed each along the line through the minima, with closed shells kept unpolarised. Lower electronic states were searched for at both minima's structures, and not at the other points. The points take a looser SCF tolerance than the default, which moved a test's energy by under 0.2 meV. Where the carrier leaves its orbital on the defect, the difference of the two curves is extended as a straight line. Levels have Kumagai and Oba's correction (Phys. Rev. B 89, 195205), and count from that method's own band edges. The ions beyond the cell are added, as a second vibration that a point charge displaces, to the relaxation energies, Huang–Rhys factors, light, barriers and cross-sections. Cross-sections follow Alkauskas, Yan and Van de Walle (Phys. Rev. B 90, 075202), on each method's anharmonic curves. All take HSE06's electron–phonon coupling with the bands within 26 meV of the edge, uncorrected for the cell's charge, and a point charge's Sommerfeld factor at HSE06's harmonic mean mass. That analysis is by our own code. There is no spin–orbit coupling, dispersion term, vibrational entropy or narrowing of the gap by vibrations.", "lab_check": {"result": "This kind missed most of the marks that were set before it was compared with measurements. Only its levels passed. The figures are HSE06's, mostly for Si, Ge and GaN, and no gate oxide or silicon nitride was checked.", "levels": "Passed in HSE06 and DD-r²SCAN, and missed in the other two. 55 of 57 were found, and missed by 0.13 eV on average (10% of the gap), and by up to 0.67. DD-r²SCAN's missed by 0.13, HISS's by 0.18 and r²SCAN's by 0.28. Differences within a host missed by 0.14 eV, which is 90% of their mean size, though those over 0.2 eV had the right sign in 93% of pairs. The only three in oxides (Ga₂O₃ and ZnO) were all about 0.4 eV too shallow (34 to 71% of their depth). HSE06's gaps of GaN and AlN are 8% too narrow, and the other hybrids' 5 to 16% too wide. Oxides' gaps may be further off.", "relaxation_energies": "Missed. 20 were too large by 0.17 eV on average (53% of the measured mean), as an offset and not a factor, and the other hybrids' were larger still. In GaN about 0.07 eV of that comes from how the measured ones are defined. Changes within a host were good to 28%, and those over 0.1 eV had the right sign in 96% of pairs. Ten phonon energies were 37% too low, largely as they leave out the ions beyond the cell.", "light": "Missed. All 16 energies were too low, by 0.45 eV on average (17%; DD-r²SCAN's missed by 12% and HISS's by 11%) and by up to 1.3 in ZnO, though changes over 0.2 eV within a host all had the right sign. Ten widths in GaN were within 11% on average, but their order was unreliable.", "cross_sections": "Missed badly. 30 of 44 got a value. The 16 that release under three times their relaxation energy were off by a median factor of 10, and by up to 10⁵. The other 14 were off by a median factor of about 6,000, and by up to 10¹⁰ or more, nearly all too low, as were all 7 at attractive centres.", "barriers": "Missed. The cross-sections' own had a value for only 11, which missed by 0.02 eV on average, or as much as their size. Of the 16 classical barriers on the curves, 8 were under 0.1 eV, and the rest were 0.12 to 2.3 eV. So a high barrier or a small cross-section here doesn't show that the real capture is slow."}, "known_error": "A random sample, of 69 levels of 25 defects, was repeated in HSE06 in a cell about twice as large, at one k-point. In gaps over 2 eV the levels moved by 0.3% of the gap on average, the relaxation energies by 1.5% of their mean and the barriers by 5% of theirs. In narrower gaps those were 1.3%, 7% and 27%, the last mostly in a few cases. Cross-sections typically moved under twofold, but at worst by over 10⁵ (in Ge). By the later, fuller set of those repeats, about one in nine distances between the minima, and one in seven Huang–Rhys factors, moved by 10% or more. Searching 26 crossings in all coordinates changed their barriers by about 20% of their mean, and lowered 5 by over 0.1 eV. In a small cell, VASP's HSE06 repeated 172 sums of the two relaxation energies to 0.3% of their mean in the wider gaps, and to 0.5% in the narrower. In one more it ended in another electronic state, and was 55% higher. A barrier that rests on an extended curve is rough. Searching 61 defects again, with three times the random moves, found a lower state at 7 of their 183 stable charges (4%).", "definitions": "Q is the mass-weighted distance along the straight line from the higher charge's minimum (x = 0) to the lower's (x = 1). A charge's relaxation energy is its energy at the other's structure above its own minimum. Its phonon energy is from the cell's curvature along Q about that minimum, and its Huang–Rhys factor counts the phonons in its relaxation. A barrier on the curves is the least classical energy at which the two states meet, with the carrier at its band's edge. Tunnelling or a crossing off the line can make a real activation energy far lower, and a repulsive centre's field adds to it. Marcus's is (released − λ)²/4λ, for the mean relaxation energy λ, where the two are within twofold. A capture is inverted if it releases more than the final charge's relaxation energy. Light's energies are vertical ones, between the level and that band's edge. They're given where they lie in the gap and both charges keep the carrier on the defect, and don't show that it glows. A width is at half height, for a Gaussian. It takes one vibration along the line for all those in the cell, and so is narrower than they would give wherever soft and stiff ones both take part. A cross-section is for direct capture by many phonons alone, into one final structure, and is the coefficient over √(3kT/m), with the density-of-states mass. It leaves out capture through excited or hydrogen-like states, other vibrations, Auger capture and light, so a real one can be far larger. The carrier is taken to be in its band, though many oxides trap holes by themselves. A host's atom between the sites, with an empty site beside it, has sometimes just swung aside by about 1 Å, with its bonds whole. A small v is a vacancy.", "notes_with_values_in_HSE06_unless_they_name_another_method": ["Some of these results are doubtful; see the notes after them."], "band_gap_eV": {"HSE06": 3.63, "DD-r²SCAN": 3.6, "HISS": 4.27, "r²SCAN": 2.23}, "level_above_valence_band_eV": {"HSE06": 0.8, "DD-r²SCAN": 0.86, "HISS": 1.22, "r²SCAN": 0.19}, "distance_between_the_minima_u½Å": {"HSE06": 3.46, "DD-r²SCAN": 3.02, "HISS": 4.09, "r²SCAN": 2.68}, "longest_move_of_an_atom_Å": {"HSE06": 0.26, "DD-r²SCAN": 0.26, "HISS": 0.34, "r²SCAN": 0.2}, "part_of_each_relaxation_energy_from_ions_beyond_the_cell_eV": 0.2, "states": [{"charge": 0, "net_spin_μB": 1, "structure_in_HSE06": "One Sc lies on an 8-fold site of Ce, with 8 O at 2.17 to 2.66 Å.", "relaxation_is_a_rough_one_from_an_extended_curve_in": "HSE06, DD-r²SCAN and r²SCAN", "relaxation_energy_eV": {"HSE06": 1.05, "DD-r²SCAN": 0.96, "HISS": 1.26, "r²SCAN": 0.68}, "phonon_energy_meV": {"HSE06": 28, "DD-r²SCAN": 31, "HISS": 25, "r²SCAN": 27}, "Huang_Rhys_factor": {"HSE06": 33.0, "DD-r²SCAN": 28.0, "HISS": 45.0, "r²SCAN": 21.0}}, {"charge": -1, "net_spin_μB": 0, "structure_in_HSE06": "One Sc lies on an 8-fold site of Ce, with 8 O at 2.32 to 2.33 Å.", "relaxation_energy_eV": {"HSE06": 1.53, "DD-r²SCAN": 1.44, "HISS": 1.62, "r²SCAN": 1.12}, "phonon_energy_meV": {"HSE06": 31, "DD-r²SCAN": 34, "HISS": 28, "r²SCAN": 33}, "Huang_Rhys_factor": {"HSE06": 47.0, "DD-r²SCAN": 39.0, "HISS": 54.0, "r²SCAN": 31.0}}], "electron_capture": {"reaction": "Sc_Ce(0) + e⁻ → Sc_Ce(-1)", "centre": "neutral", "energy_released_eV": {"HSE06": 2.83, "DD-r²SCAN": 2.74, "HISS": 3.06, "r²SCAN": 2.04}, "barrier_rests_on_an_extended_curve_in": "HSE06 and DD-r²SCAN", "Marcus's_barrier_eV": {"HSE06": 0.46, "DD-r²SCAN": 0.49, "HISS": 0.45, "r²SCAN": 0.36}, "emitted_light_eV": {"HSE06": 1.3, "DD-r²SCAN": 1.3, "HISS": 1.43, "r²SCAN": 0.92}, "its_width_at_0_K_eV": {"HSE06": 0.56, "DD-r²SCAN": 0.57, "HISS": 0.53, "r²SCAN": 0.52}, "direct_multiphonon_cross_section_at_300_K_cm²": {"HSE06": 5.4e-20, "DD-r²SCAN": 4.1e-20, "HISS": 1.2e-20, "r²SCAN": 7.2e-19}, "its_range_among_the_hybrids_in_decades": 0.7, "in_HSE06": {"coupling_eV_per_u½Å": 0.0053, "coupling_taken_at": "Sc_Ce(0)", "Sommerfeld_factor_at_300_K": 1.0, "coefficient_at_300_K_cm³_per_s": 3.1e-13, "cross_section_cm²": {"150 K": 4.9e-21, "450 K": 2.8e-19}, "its_activation_energy_near_300_K_eV": 0.11}}, "hole_capture": {"reaction": "Sc_Ce(-1) + h⁺ → Sc_Ce(0)", "centre": "attractive", "energy_released_eV": {"HSE06": 0.8, "DD-r²SCAN": 0.86, "HISS": 1.22, "r²SCAN": 0.19}, "barrier_rests_on_an_extended_curve_in": "HSE06, DD-r²SCAN, HISS and r²SCAN", "barrier_on_the_curves_eV": {"HSE06": 0.02, "DD-r²SCAN": 0.0, "HISS": 0.0}, "Marcus's_barrier_eV": {"HSE06": 0.05, "DD-r²SCAN": 0.02, "HISS": 0.01, "r²SCAN": 0.14}, "absorbed_light_that_frees_the_carrier_eV": {"HSE06": 2.33, "DD-r²SCAN": 2.3, "HISS": 2.84, "r²SCAN": 1.31}, "doubts_on_the_cross_section": "A value over 3.2e-14 cm² passes what s-wave scattering allows at 300 K, so it only shows that the capture is very fast.", "direct_multiphonon_cross_section_at_300_K_cm²": {"HSE06": 4.8e-14, "DD-r²SCAN": 7.1e-14, "HISS": 1e-13, "r²SCAN": 1.2e-15}, "its_range_among_the_hybrids_in_decades": 0.3, "in_HSE06": {"coupling_eV_per_u½Å": 0.022, "coupling_taken_at": "Sc_Ce(0)", "Sommerfeld_factor_at_300_K": 6.6, "coefficient_at_300_K_cm³_per_s": 4.8e-07, "cross_section_cm²": {"150 K": 9e-14, "450 K": 3.2e-14}, "its_activation_energy_near_300_K_eV": -0.02}}, "agreement_between_methods": {"the_level_lies": {"in the gap's lower half": "HSE06, DD-r²SCAN, HISS and r²SCAN"}, "the_lower_barrier_on_the_curves_is": {"the hole's": "HSE06, DD-r²SCAN, HISS and r²SCAN"}, "the_electron's_capture_is": {"inverted": "HSE06, DD-r²SCAN, HISS and r²SCAN"}, "the_hole's_capture_is": {"not inverted": "HSE06, DD-r²SCAN, HISS and r²SCAN"}, "range_of_λ_among_the_hybrids_as_percent_of_its_mean": 19}, "atoms_in_HSE06": {"orbital_that_takes_the_carrier": "By Löwdin's projections at x = 0.5 and one k-point, which can make like atoms differ, it has 37% on O5 (mostly p) and 36% on O6 (mostly p), and 3% on the half of the atoms that is furthest from the defect.", "bonds_and_near_distances_that_change_most_Å_from_0_to_-1": ["O5–O6 2.21 → 2.68", "O8–Sc1 2.664 → 2.329", "O5–Ce2 2.540 → 2.328", "O7–Sc1 2.536 → 2.328", "Ce4–O5 2.533 → 2.327", "Ce1–O6 2.510 → 2.326", "O6–Ce3 2.502 → 2.327"], "columns": "atom | place at x = 0, in Å from the defect's middle | move to x = 1, in Å | moments at x = 0 and 1, in μB | Bader charges likewise", "nearest_atoms": ["Sc1 | 0.00 0.00 0.00 | -0.03 -0.03 0.23 | 0.00 0.00 | 2.21 2.23", "O1 | 1.32 1.30 -1.13 | 0.00 0.01 0.03 | 0.00 0.00 | -1.29 -1.29", "O2 | 1.31 -1.35 -1.11 | 0.01 -0.01 0.01 | 0.00 0.00 | -1.29 -1.28", "O3 | -1.35 -1.34 -1.09 | -0.02 -0.02 -0.01 | 0.00 0.00 | -1.30 -1.29", "O4 | -1.36 1.32 -1.13 | -0.01 -0.01 0.03 | 0.00 0.00 | -1.28 -1.28", "O5 | -1.11 1.25 1.53 | -0.25 0.06 0.04 | 0.47 0.00 | -1.04 -1.29", "O6 | 1.10 1.28 1.54 | 0.22 0.03 0.04 | 0.44 0.00 | -1.05 -1.28", "O7 | 1.34 -1.42 1.61 | -0.03 0.05 -0.03 | 0.00 0.00 | -1.27 -1.28", "O8 | -1.48 -1.47 1.66 | 0.11 0.10 -0.08 | 0.00 0.00 | -1.25 -1.28", "Ce1 | 2.67 2.70 0.20 | -0.01 -0.04 0.04 | 0.01 0.00 | 2.52 2.52", "Ce2 | -2.71 2.70 0.20 | 0.00 -0.04 0.04 | 0.01 0.00 | 2.52 2.52", "Ce3 | 2.65 -0.08 2.96 | 0.01 0.05 -0.03 | 0.01 0.00 | 2.52 2.52", "Ce4 | -2.71 -0.09 2.97 | 0.01 0.06 -0.05 | 0.01 0.00 | 2.52 2.52"]}, "curves_in_HSE06": {"columns": "x | Q in u½Å | the cell's energy in eV above its own minimum, of Sc_Ce(0) | of Sc_Ce(-1). Brackets mark a point that the curve leaves out, as one charge's electrons are changing their state there or before it, and a dash one that wasn't obtained.", "points": ["-1.33 | -4.62 | 1.788 | –", "-0.97 | -3.36 | 1.391 | (4.669)", "-0.67 | -2.32 | 0.630 | (3.663)", "-0.37 | -1.27 | 0.174 | 2.499", "0.00 | 0.00 | 0.000 | 1.334", "0.25 | 0.87 | 0.067 | 0.748", "0.50 | 1.73 | 0.248 | 0.332", "0.75 | 2.60 | 0.503 | 0.083", "1.00 | 3.46 | (0.666) | 0.000", "1.32 | 4.59 | (0.808) | 0.144", "1.66 | 5.75 | (1.250) | 0.610", "1.99 | 6.89 | – | 1.418", "2.32 | 8.03 | – | 2.627"]}, "host_crystal": {"primitive_cell_Å": ["2.7188 -2.7188 0.0000", "-2.7188 0.0000 -2.7188", "2.7188 2.7188 0.0000"], "supercell_matrix": [[4, 3, 2], [2, 3, -1], [-2, 2, 1]], "nearest_image_Å": 12.8, "means_over_directions_in_r²SCAN": {"optical_permittivity": 6.87, "static_permittivity": 28.2, "mean_longitudinal_optical_phonon_meV": 67}, "masses_of_one_band_and_valley_in_HSE06": {"electron": {"density_of_states": 4.2, "harmonic_mean": 2.9}, "hole": {"density_of_states": 1.3, "harmonic_mean": 1.3}}}, "notes_on_the_results": {"notes_with_values_in_HSE06_unless_they_name_another_method": ["In HISS the carrier changes its orbital on the defect between the minima. The curves keep to one orbital, so barriers beyond that change are less sure.", "With no defect, this host traps two holes in HSE06 as an O–O bond, and this level is little deeper than that, if at all. "]}, "run_times": ["HSE06 relaxation and search for lower electronic states in our DFT code, 3 runs (120 atoms): 41 to 48 s each on one H100.", "HSE06 in our DFT code: both charges' relaxations, the points of both curves, and the searches for lower electronic states (120 atoms): 226 s on one H100.", "HSE06 relaxation of the perfect supercell, and band edges in the primitive cell, in our DFT code (120 atoms): 16 s on one H100.", "HSE06 electron–phonon couplings with the band edges in our DFT code (120 atoms): 159 s on one H100.", "DD-r²SCAN in our DFT code: both charges' relaxations, the points of both curves, and the searches for lower electronic states (120 atoms): 337 s on one H100.", "DD-r²SCAN relaxation of the perfect supercell, and band edges in the primitive cell, in our DFT code (120 atoms): 19 s on one H100.", "HISS in our DFT code: both charges' relaxations, the points of both curves, and the searches for lower electronic states (120 atoms): 347 s on one H100.", "HISS relaxation of the perfect supercell, and band edges in the primitive cell, in our DFT code (120 atoms): 24 s on one H100.", "r²SCAN in our DFT code: both charges' relaxations, the points of both curves, and the searches for lower electronic states (120 atoms): 965 s on 32 vCPUs (AMD EPYC 9755).", "r²SCAN relaxation of the perfect supercell, and band edges in the primitive cell, in our DFT code (120 atoms): 23 s on 32 vCPUs (Intel Xeon)."]}